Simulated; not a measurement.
{"formula": "Ti4TaPd3", "space_group": "Pmmm", "property": "plasma frequency and Fermi velocity", "method": {"name": "r²SCAN", "program": "The DFT code and BoltzTraP2 26.3.1", "known_error": "In our tests on 28 metals, its plasma frequencies missed the measured ones by 13% in the median and were mostly too high, most of all in the magnets Fe and FeSn, at 1.7 and 2.6 times the measured."}, "notes": ["The sums over the Fermi surface are at 300 K, without spin–orbit coupling. The plasma frequency is Drude's, unscreened. All electrons are taken to have one mean free path λ, which isn't calculated. Correlations that make electrons heavier are left out.", "These are the figures of the magnetic order that is given, and can change much with that order.", "The remaining notes are on the crystal's structure and ground state.", "r²SCAN can give a metal moments that are too large, or that the real one lacks, and can choose the wrong order."], "caution": "Some of these results are doubtful; see the notes after them.", "structure": {"cell": {"a": 2.993, "b": 3.537, "c": 12.109}, "sites": [["Ti", "2q", 0, 0, 0.1318], ["Ti", "2q", 0, 0, 0.3817], ["Ta", "1f", 0.5, 0.5, 0], ["Pd", "1h", 0.5, 0.5, 0.5], ["Pd", "2t", 0.5, 0.5, 0.2601]], "relaxed_in": "r²SCAN", "starting_structure": "a calculated one from the Alexandria database"}, "values": {"plasma_frequency_eV": 3.33, "rms_fermi_velocity_1e5_m_per_s": 2.76, "resistivity_times_mean_free_path_1e-16_ohm_m2": 13.8, "lowest_plasma_frequency_eV": 2.22, "highest_plasma_frequency_eV": 4.08, "resistivity_times_mean_free_path_along_best_axis_1e-16_ohm_m2": 9.61, "resistivity_times_mean_free_path_along_worst_axis_1e-16_ohm_m2": 29.0}, "ground_state": {"method": "r²SCAN", "program": "dft", "energy_above_hull_meV_per_atom": 55, "magnetic_order": "antiferromagnetic"}, "notes_on_the_results": {"notes": ["The plasma frequency is 4.08 eV along a, 3.43 along b and 2.22 along c, with a root mean square of 3.33. On their own k-mesh, these sums have 0.90 states per eV and atom at the Fermi level.", "The resistivity times λ is 9.61 × 10⁻¹⁶ Ω m² along a, 12.6 along b and 29.0 along c, with a harmonic mean of 13.8.", "A check of the slopes at some points suggests that the interpolation makes the plasma frequency about 3% too low.", "The remaining notes are on the crystal's structure and ground state.", "The crystal's relaxation began in space group P4/mmm with 8 atoms in the primitive cell, and didn't keep that symmetry.", "The pattern of the opposed spins is in doubt, since the order that was lowest in rougher runs seems to lack a change of structure by which the ground state gained."]}, "run_times": {"this_property": ["r²SCAN single point with band energies, 76 runs (16 atoms, 392 k-points, spin-polarised): from 48 s (bands at 66 k-points) to 4.7 min (bands at 372 k-points) on 16 vCPUs, summing to 2.6 h.", "BoltzTraP2, band interpolation and Boltzmann transport, 5 runs (16 atoms): from 4 s (34 bands, 66 irreducible k-points) to 45 s (34 bands, 2,508 irreducible k-points) on 4 vCPUs (Intel Xeon), summing to 71 s.", "BoltzTraP2, band interpolation and Boltzmann transport, 2 runs (16 atoms, 34 bands): 3.0 min (6,696 irreducible k-points) and 13 min (14,110 irreducible k-points) on 32 vCPUs (Intel Xeon).", "Together these used 50 vCPU-hours."]}}